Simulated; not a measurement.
{"formula": "AlCl5", "space_group": "Cm", "property": "relaxed structure and formation energy", "method": {"name": "r²SCAN+rVV10", "program": "dft", "known_error": "On crystals of molecules or chains in our tests, it missed measured formation enthalpies by 0.07 eV per atom and volumes by 3% on average. Its competing phases and elements may have used any of our builds. Put on one zero, their energies agreed within 0.13 meV per atom in nine of ten, but about one magnetic run in fifty ended in another state."}, "notes": ["The hull is built from a list of measured and predicted phases of these elements, in the same method. Most of those were relaxed by a learned potential and then loosely by DFT, which in a few left the potential's cell as it was.", "A label such as Cl1 counts that element's sites, in the structure's order.", "The formation energy is relative to fcc Al and Cl₂ molecules.", "Our list of phases has no other structure of this formula, so none was compared.", "The gap of a halide in r²SCAN+rVV10 is typically 25 to 35% too narrow, by our tests."], "structure": {"cell": {"a": 12.213, "b": 3.327, "c": 9.59, "beta": 123.11}, "sites": [["Al", "2a", 0, 0, 0], ["Cl", "2a", 0.0178, 0, 0.6158], ["Cl", "2a", 0.1737, 0, 1.0005], ["Cl", "2a", 0.3708, 0, 0.8114], ["Cl", "2a", 0.535, 0, 0.1894], ["Cl", "2a", 0.8793, 0, 0.3716]], "relaxed_in": "r²SCAN+rVV10", "before_relaxation": {"source": "a calculated one from the Alexandria database", "space_group": "Cm", "cell": {"a": 13.533, "b": 3.372, "c": 10.816, "beta": 125.88}, "sites": [["Al", "2a", 0, 0, 0], ["Cl", "2a", 0.0066, 0, 0.6261], ["Cl", "2a", 0.1496, 0, 0.9861], ["Cl", "2a", 0.3691, 0, 0.8305], ["Cl", "2a", 0.5455, 0, 0.1782], ["Cl", "2a", 0.9051, 0, 0.3976]]}}, "values": {"formation_energy_eV_per_atom": -1.189, "energy_above_hull_meV_per_atom": 117, "cohesive_energy_eV_per_atom": 2.91, "band_gap_eV": 2.04, "gap_is_direct": false, "least_direct_gap_eV": 2.08, "density_g_per_cm3": 2.08, "volume_Å3_per_atom": 27.2, "magnetic_order": "none", "dimensions_of_bonding": 1, "is_polar": true, "nearest_neighbours_Å": {"Cl–Cl": 2.0, "Al–Cl": 2.12}, "neighbours": {"Al": "5 Cl (1 at 2.12, 2 at 2.32 and 2 at 2.33 Å) [AlCl₅ square pyramid]", "Cl1": "1 Cl at 2.00 Å", "Cl2": "1 Al at 2.12 Å", "Cl3": "2 Al at 2.33 Å (91° apart)", "Cl4": "2 Al at 2.32 Å (91° apart)", "Cl5": "1 Cl at 2.00 Å"}, "shortest_distances_of_other_pairs_Å": {"Al–Al": 3.33}, "lowest_mixture_of_other_formulas": [{"formula": "AlCl3", "space_group": "C2/m", "share_of_atoms": 0.667, "formation_energy_eV_per_atom": -1.856, "structure_is_from": "the Materials Project"}, {"formula": "Cl2", "space_group": "Cmce", "share_of_atoms": 0.333, "formation_energy_eV_per_atom": -0.207, "structure_is_from": "the Materials Project"}], "energy_above_that_mixture_meV_per_atom": 117}, "notes_on_the_results": {"notes": ["DFT reaches this structure both by itself and after a learned potential has taken the relaxation's first steps. No distortion of lower symmetry was looked for, except any that an order of spins or orbitals brings, so the crystal may be unstable against one.", "Through its 5 Cl, Al shares edges with 2 Al.", "The strongest bonds, judged by their lengths, form chains and separate Cl₂ groups, and the shortest contact between those is Cl–Cl at 3.09 Å.", "No moments survive from a start with parallel spins.", "The band gap is indirect, from Γ to the zone-boundary point k = (0, 0, 0.5). The least direct gap lies at the zone-boundary point k = (0, 0, 0.5). Here k is in the reciprocal axes of the conventional cell."]}, "run_times": {"relaxation_and_ground_state": ["The learned potential PET-MAD, first guess at the structure, which DFT may not use (6 atoms): 11 s on 4 vCPUs (AMD EPYC).", "r²SCAN+rVV10 single point, 2 runs (6 atoms, spin-polarised): 10 s (54 k-points) and 13 s (81 k-points) on 4 vCPUs (Intel Xeon).", "r²SCAN+rVV10 relaxation, 4 runs (6 atoms): from 7 s (36 k-points, 7 steps) to 34 s (81 k-points, 10 steps) on 4 vCPUs (Intel Xeon), summing to 63 s.", "r²SCAN+rVV10 relaxation (6 atoms, 240 k-points, 2 steps): 7 s on 16 vCPUs (Intel Xeon).", "r²SCAN+rVV10 single point with band energies, 3 runs (6 atoms, 81 k-points): from 9 s (bands at 10 k-points) to 15 s (bands at 72 k-points) on 4 vCPUs (Intel Xeon), summing to 39 s.", "Together these used 11 vCPU-minutes."]}}